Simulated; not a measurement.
{"formula": "Gd(SH)2Cl", "space_group": "P2_1/m", "property": "relaxed structure and formation energy", "method": {"name": "r²SCAN+rVV10", "program": "dft", "known_error": "On layered crystals in our tests, it missed measured formation enthalpies by 0.08 eV per atom and volumes by 1.9% on average. Its competing phases and elements may have used any of our builds. Put on one zero, their energies agreed within 0.13 meV per atom in nine of ten, but about one magnetic run in fifty ended in another state."}, "notes": ["DFT took every step of the relaxation. No distortion of lower symmetry was looked for, except any that an order of spins or orbitals brings, so the crystal may be unstable against one.", "The hull is built from a list of measured and predicted phases of these elements, in the same method. Most of those were relaxed by a learned potential and then loosely by DFT, which in a few left the potential's cell as it was.", "The formation energy leaves out zero-point energy, which matters with so much hydrogen.", "A label such as H1 counts that element's sites, in the structure's order.", "Our list of phases has no other structure of this formula, so none was compared.", "The gap in r²SCAN+rVV10 is typically 20 to 30% too narrow, by our tests.", "r²SCAN+rVV10 can choose the wrong magnetic order, or give one to a crystal that really has none."], "caution": "Some of these results are doubtful; see the notes after them.", "values": {"formation_energy_eV_per_atom": -1.356, "energy_above_hull_meV_per_atom": 0, "cohesive_energy_eV_per_atom": 4.09, "band_gap_eV": 2.58, "gap_is_direct": false, "least_direct_gap_eV": 2.6, "density_g_per_cm3": 4.11, "volume_Å3_per_atom": 17.44, "magnetic_order": "ferromagnetic", "kind_of_order_is_decided_in_this_method": false, "net_moment_μB_per_formula_unit": 7.0, "dimensions_of_bonding": 3, "is_polar": false, "nearest_neighbours_Å": {"H–S": 1.34, "Gd–Cl": 2.87}, "neighbours": {"Gd": "3 Cl (2 at 2.87 and 1 at 2.92 Å) and 6 S at 2.88 to 2.99 Å [GdCl₃S₆ tricapped trigonal prism]", "H1": "1 S at 1.34 Å", "H2": "1 S at 1.34 Å, facing 1 S at 3.43 Å (S–H···S 161°, beyond van der Waals contact)", "S1": "1 H at 1.34 Å and 3 Gd (2 at 2.88 and 1 at 2.99 Å)", "S2": "1 H at 1.34 Å and 3 Gd (2 at 2.90 and 1 at 2.96 Å)", "Cl": "3 Gd (2 at 2.87 and 1 at 2.92 Å)"}, "lowest_mixture_of_other_formulas": [{"formula": "H2S", "space_group": "Pbcm", "share_of_atoms": 0.5, "formation_energy_eV_per_atom": -0.175, "structure_is_from": "the Materials Project"}, {"formula": "Gd3S2Cl5", "space_group": "Pnma", "share_of_atoms": 0.333, "formation_energy_eV_per_atom": -2.598, "structure_is_by_analogy": true}, {"formula": "Gd2S3", "space_group": "Pnma", "share_of_atoms": 0.167, "formation_energy_eV_per_atom": -2.392, "structure_is_from": "the Materials Project"}], "energy_above_that_mixture_meV_per_atom": -4}, "structure": {"cell": {"a": 7.546, "b": 4.189, "c": 7.71, "beta": 120.81}, "sites": [["Gd", "2e", 0.1706, 0.25, 0.3359], ["H", "2e", 0.2683, 0.25, 0.8985], ["H", "2e", 0.6271, 0.25, 0.2289], ["S", "2e", 0.101, 0.25, 0.9171], ["S", "2e", 0.8146, 0.25, 0.3973], ["Cl", "2e", 0.5848, 0.25, 0.6924]], "relaxed_in": "r²SCAN+rVV10", "before_relaxation": {"source": "a calculated one, made by putting other elements into a structure from the Materials Project or the Crystallography Open Database and relaxing it with the learned potential PET-OMat", "space_group": "P2_1/m", "cell": {"a": 7.819, "b": 3.958, "c": 8.155, "beta": 108.61}, "sites": [["Gd", "2e", 0.1299, 0.25, 0.2877], ["H", "2e", 0.2605, 0.25, 0.8661], ["H", "2e", 0.657, 0.25, 0.3488], ["S", "2e", 0.108, 0.25, 0.9099], ["S", "2e", 0.8341, 0.25, 0.4435], ["Cl", "2e", 0.6273, 0.25, 0.7359]]}}, "notes_on_the_results": {"notes": ["Through its 6 S and 3 Cl, Gd shares faces with 2 Gd, and edges with 6 Gd.", "The crystal's strongest bonds, judged by their lengths, formed layers before its relaxation, and now form a three-dimensional network. A bond that joins them, Gd–Cl, has shortened from 4.41 to 2.92 Å.", "Started from a learned potential's guess instead, DFT relaxes the crystal into another form, which isn't clearly lower.", "The formation energy is relative to ferromagnetic hcp Gd, H₂ molecules, orthorhombic S₈ and Cl₂ molecules.", "The magnetic order is undecided, since the lowest states are too close to rank with confidence.", "The band gap is indirect, from Γ to a point near k = (0.5, 0.18, 0). Both edges of the gap belong to the minority spin. The least direct gap within one spin lies at Γ. Here k is in the reciprocal axes of the conventional cell."]}, "run_times": {"relaxation_and_ground_state": ["r²SCAN+rVV10 single point, 11 runs (12 atoms, spin-polarised): from 9 s (36 k-points, light settings) to 17 s (36 k-points) on 4 vCPUs (Intel Xeon), summing to 2.2 min.", "r²SCAN+rVV10 single point, 24 runs (spin-polarised): from 4 s (24 atoms, 18 k-points, light settings) to 19 s (24 atoms, 72 k-points, light settings) on 16 vCPUs, summing to 3.6 min.", "r²SCAN+rVV10 relaxation, 7 runs (spin-polarised): from 6 s (12 atoms, 32 k-points, 2 steps) to 17 s (24 atoms, 84 k-points, 2 steps) on 16 vCPUs, summing to 77 s.", "r²SCAN+rVV10 single point with band energies, 2 runs (12 atoms, 200 k-points, spin-polarised): 10 s (bands at 21 k-points) and 19 s (bands at 100 k-points) on 16 vCPUs.", "Together these used 95 vCPU-minutes."]}}